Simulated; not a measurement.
{"formula": "BaIn2Ge2", "space_group": "P-3m1", "property": "plasma frequency and Fermi velocity", "method": {"name": "r²SCAN", "program": "The DFT code and BoltzTraP2 26.3.1", "known_error": "In our tests on 28 metals, its plasma frequencies missed the measured ones by 13% in the median and were mostly too high, most of all in the magnets Fe and FeSn, at 1.7 and 2.6 times the measured."}, "notes": ["The sums over the Fermi surface are at 300 K, without spin–orbit coupling. The plasma frequency is Drude's, unscreened. All electrons are taken to have one mean free path λ, which isn't calculated. Correlations that make electrons heavier are left out."], "caution": "Some of these results are doubtful; see the notes after them.", "structure": {"cell": {"a": 4.559, "c": 7.921}, "sites": [["Ba", "1a", 0, 0, 0], ["In", "2d", "1/3", "2/3", 0.3674], ["Ge", "2d", "1/3", "2/3", 0.7346]], "relaxed_in": "r²SCAN", "starting_structure": "a calculated one from the Alexandria database"}, "values": {"plasma_frequency_eV": 1.65, "rms_fermi_velocity_1e5_m_per_s": 5.97, "resistivity_times_mean_free_path_1e-16_ohm_m2": 116, "lowest_plasma_frequency_eV": 1.13, "highest_plasma_frequency_eV": 1.85, "resistivity_times_mean_free_path_along_best_axis_1e-16_ohm_m2": 98.3, "resistivity_times_mean_free_path_along_worst_axis_1e-16_ohm_m2": 184}, "ground_state": {"method": "r²SCAN", "program": "dft", "energy_above_hull_meV_per_atom": 0, "magnetic_order": "none"}, "notes_on_the_results": {"notes": ["The plasma frequency is 1.85 eV in the ab plane and 1.13 along c, with a root mean square of 1.65. On their own k-mesh, these sums have 0.083 states per eV and atom at the Fermi level.", "The resistivity times λ is 98.3 × 10⁻¹⁶ Ω m² in the ab plane and 184 along c, with a harmonic mean of 116.", "A check of the slopes at some points suggests that the interpolation makes the plasma frequency about 4% too low."]}, "run_times": {"this_property": ["r²SCAN single point with band energies, 2 runs (5 atoms, 375 k-points): 13 s (bands at 72 k-points) and 20 s (bands at 202 k-points) on 4 vCPUs (AMD EPYC).", "r²SCAN single point with band energies, 11 runs (5 atoms, 375 k-points): from 6 s (bands at 320 k-points) to 51 s (bands at 3,395 k-points) on 16 vCPUs (AMD EPYC), summing to 4.0 min.", "BoltzTraP2, band interpolation and Boltzmann transport, 4 runs (5 atoms): from 5 s (3 bands, 72 irreducible k-points) to 14 s (4 bands, 1,325 irreducible k-points) on 4 vCPUs (AMD EPYC), summing to 32 s.", "BoltzTraP2, band interpolation and Boltzmann transport, 2 runs (5 atoms, 4 bands): 69 s (3,649 irreducible k-points) and 6.1 min (10,184 irreducible k-points) on 32 vCPUs.", "Together these used 5.0 vCPU-hours."]}}